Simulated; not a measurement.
{"conductor": "Al (fcc)", "boundary": "Σ57 (227)[1-10] symmetric tilt boundary", "disorientation_deg": 44.0, "series": ["The resistance of grain boundaries in Al (fcc): symmetric tilt about [1-10]", "The resistance of the Σ57 (227)[1-10] symmetric tilt boundary in cubic conductors"], "method": "Landauer transmission at zero bias between two semi-infinite perfect crystals, from plane-wave PAW DFT in our DFT code, in r²SCAN, PBEsol and LAK (the meta-GGA of Lebeda, Aschebrock and Kümmel), all on one structure. The junction's potential comes from a slab of 223 atoms, with about 15 Å or more of each crystal, k-points that span 38 Å or more, a Gaussian smearing of 0.1 eV and no search for lower electronic states. Each crystal's potential comes from a bulk run of its own. The plane waves fade out smoothly around 300 eV in r²SCAN, 300 eV in PBEsol and 570 eV in LAK. The conductance per area, G, is averaged over the electrons' energies at 300 K, with the atoms at rest, and is summed over 376 inequivalent k-points in r²SCAN, which the program refined. With G₁ and G₂ the perfect crystals' ballistic conductances, the specific resistance is 1/G − (1/G₁ + 1/G₂)/2, a formula that takes the arriving electrons' directions to be randomised. 1 fΩ m² is 10⁻¹⁵ Ω m². In r²SCAN, PBEsol and LAK we left out the program's second self-consistent run, at 300 K and on refined k-points.", "structure_found_by": "The clean boundary is flat, ordered and at 0 K. 5,727 trials on interatomic potentials, ranked by the learned potential PET-MAD, proposed its forms. r²SCAN relaxed the best in a periodic bicrystal, whose boundaries are about 17 Å apart, and this is the lowest that ended soundly, or the simplest that ties with it. It was then set between two perfect crystals at r²SCAN's lattice, which were held at the offset of that bicrystal's grains, and r²SCAN relaxed the 29 Å between them again, in a slab with about 7 Å or more of each.", "tests": "On 15 ordered grain boundaries in 11 conductors, 25 Å of each crystal in the slab changed the resistance by at most 0.5%. Relaxing a region about 10 Å thicker around each of those boundaries changed its resistance by at most 2%. As a second code, SIESTA with TBtrans repeated 200 of our smaller ordered boundaries in PBEsol, on the same structures and by the same formula. Of those, 95 had a guest, and 183 were drawn at random. It gave no result on 2 more. Our DFT code's whole resistance differed from SIESTA's by a median 1.3%, and by at most 20%.", "lab_check": "This method missed its lab check. As a share of what measured polycrystals show for each boundary crossed, which is itself uncertain by up to twofold, the median resistance of clean coincidence boundaries was about 90% in Al, 20% in Cu and 20% in Ni. Against less certain measurements it was about 50% in Au and 80% in Mo. Aluminium's coherent twin resisted 9 times as much as in its one measurement, in each of two programs. Earlier studies by this method missed too, as real boundaries in bulk metals resisted more than the calculated ones.", "results": {"r²SCAN": {"specific_resistance_fOhm_m2": 0.31, "conductance_per_fOhm_m2": 0.9968, "perfect_crystal's_ballistic_conductance_per_fOhm_m2": 1.44, "percent_of_channels_reflected": 30.9, "program's_estimate_of_the_k_sum's_error_in_the_conductance_percent": 0.7}, "PBEsol": {"specific_resistance_fOhm_m2": 0.273, "conductance_per_fOhm_m2": 1.075, "perfect_crystal's_ballistic_conductance_per_fOhm_m2": 1.52, "percent_of_channels_reflected": 29.4, "program's_estimate_of_the_k_sum's_error_in_the_conductance_percent": 0.6}, "LAK": {"specific_resistance_fOhm_m2": 0.318, "conductance_per_fOhm_m2": 0.9759, "perfect_crystal's_ballistic_conductance_per_fOhm_m2": 1.42, "percent_of_channels_reflected": 31.1, "program's_estimate_of_the_k_sum's_error_in_the_conductance_percent": 0.7}}, "range_across_methods_as_percent_of_their_mean": 15.0, "resistivity_that_one_such_boundary_across_a_line_every_10_nm_would_add_uOhm_cm": {"r²SCAN": 3.1, "PBEsol": 2.73, "LAK": 3.18}, "copper_calculated_likewise": {"boundary": "Σ57 (227)[1-10] symmetric tilt boundary", "specific_resistance_fOhm_m2": {"r²SCAN": 0.0958, "PBEsol": 0.0961, "LAK": 0.0981}, "this_boundary's_over_that": {"r²SCAN": 3.2, "PBEsol": 2.8, "LAK": 3.2}}, "the_boundary": {"about": "In r²SCAN, for the clean boundary in the periodic bicrystal. A bond joins atoms within 3.41 Å. An atom is disturbed if its neighbours lie, as a root mean square, over a tenth of the shortest bond from their places in either grain.", "lattice_constants_A": [3.995, 3.995, 3.995], "energy_J_m2": 0.475, "excess_volume_A3_per_A2": 0.3, "repeat's_area_A2": 60.2, "the_boundary's_plane_is": "a mirror", "disturbed_atoms_per_nm2": 28.2, "net_bonds_missing_per_nm2": 8.3, "shortest_distances_A": {"bicrystal": {"Al–Al": 2.6}, "bulk": {"Al–Al": 2.82}}}, "its_electrons": {"method": "r²SCAN", "percent_reflected_at_0.15_eV_below_the_Fermi_level_at_it_and_0.15_eV_above": [29, 31, 31]}, "structure": {"repeat_in_the_plane_A": [[2.8246, 0.0, 0.0], [0.0, 21.3256, 0.0]], "lower_crystal": {"fills_the_heights_below_A": 2.398, "vectors_A": [[-2.8246, 0.0, 0.0], [0.0, -21.3256, 0.0], [1.4123, -4.6767, 0.2646]], "atoms_A": [["Al", 2.118, 2.338, 8.351]]}, "atoms_between_A": [["Al", 2.118, 19.934, 2.531], ["Al", 0.706, 15.251, 2.787], ["Al", 2.118, 10.567, 3.057], ["Al", 0.706, 5.901, 3.336], ["Al", 2.118, 1.239, 3.595], ["Al", 0.706, 17.883, 3.841], ["Al", 2.118, 13.185, 4.099], ["Al", 0.706, 8.511, 4.39], ["Al", 2.118, 3.861, 4.661], ["Al", 0.706, 20.517, 4.904], ["Al", 2.118, 15.815, 5.142], ["Al", 0.706, 11.119, 5.431], ["Al", 2.118, 6.464, 5.732], ["Al", 0.706, 1.816, 5.984], ["Al", 2.118, 18.456, 6.203], ["Al", 0.706, 13.74, 6.451], ["Al", 2.118, 9.06, 6.779], ["Al", 0.706, 4.425, 7.062], ["Al", 2.118, 21.095, 7.283], ["Al", 0.706, 16.379, 7.492], ["Al", 2.118, 11.663, 7.791], ["Al", 0.706, 7.017, 8.142], ["Al", 2.118, 2.392, 8.387], ["Al", 0.706, 19.028, 8.565], ["Al", 2.118, 14.289, 8.795], ["Al", 0.706, 9.603, 9.191], ["Al", 2.118, 4.996, 9.502], ["Al", 0.706, 0.341, 9.682], ["Al", 2.118, 16.945, 9.843], ["Al", 0.706, 12.207, 10.142], ["Al", 2.118, 7.578, 10.586], ["Al", 0.706, 2.96, 10.802], ["Al", 2.118, 19.593, 10.926], ["Al", 0.706, 14.85, 11.111], ["Al", 2.118, 10.157, 11.602], ["Al", 0.706, 5.56, 11.957], ["Al", 2.118, 0.907, 12.084], ["Al", 0.706, 17.51, 12.193], ["Al", 2.118, 12.76, 12.473], ["Al", 0.706, 8.141, 13.048], ["Al", 2.118, 3.518, 13.23], ["Al", 0.706, 20.147, 13.286], ["Al", 2.118, 15.405, 13.412], ["Al", 0.706, 10.72, 14.035], ["Al", 2.118, 6.169, 14.463], ["Al", 0.706, 1.444, 14.512], ["Al", 2.118, 18.072, 14.549], ["Al", 0.706, 13.308, 14.755], ["Al", 2.118, 8.842, 15.567], ["Al", 0.706, 4.05, 15.624], ["Al", 2.118, 20.649, 15.64], ["Al", 0.706, 15.98, 15.669], ["Al", 0.706, 6.678, 16.966], ["Al", 2.118, 1.891, 16.966], ["Al", 0.706, 18.514, 16.966], ["Al", 2.118, 13.834, 16.966], ["Al", 0.706, 11.172, 16.966], ["Al", 0.706, 15.98, 18.263], ["Al", 2.118, 20.649, 18.292], ["Al", 0.706, 4.05, 18.309], ["Al", 2.118, 8.842, 18.366], ["Al", 0.706, 13.308, 19.177], ["Al", 2.118, 18.072, 19.383], ["Al", 0.706, 1.444, 19.42], ["Al", 2.118, 6.169, 19.469], ["Al", 0.706, 10.72, 19.897], ["Al", 2.118, 15.405, 20.52], ["Al", 0.706, 20.147, 20.646], ["Al", 2.118, 3.518, 20.702], ["Al", 0.706, 8.141, 20.885], ["Al", 2.118, 12.76, 21.459], ["Al", 0.706, 17.51, 21.74], ["Al", 2.118, 0.907, 21.848], ["Al", 0.706, 5.56, 21.975], ["Al", 2.118, 10.157, 22.33], ["Al", 0.706, 14.85, 22.822], ["Al", 2.118, 19.593, 23.007], ["Al", 0.706, 2.96, 23.13], ["Al", 2.118, 7.578, 23.346], ["Al", 0.706, 12.207, 23.79], ["Al", 2.118, 16.945, 24.089], ["Al", 0.706, 0.341, 24.25], ["Al", 2.118, 4.996, 24.431], ["Al", 0.706, 9.603, 24.742], ["Al", 2.118, 14.289, 25.137], ["Al", 0.706, 19.028, 25.367], ["Al", 2.118, 2.392, 25.545], ["Al", 0.706, 7.017, 25.79], ["Al", 2.118, 11.663, 26.141], ["Al", 0.706, 16.379, 26.44], ["Al", 2.118, 21.095, 26.65], ["Al", 0.706, 4.425, 26.871], ["Al", 2.118, 9.06, 27.154], ["Al", 0.706, 13.74, 27.481], ["Al", 2.118, 18.456, 27.729], ["Al", 0.706, 1.816, 27.948], ["Al", 2.118, 6.464, 28.2], ["Al", 0.706, 11.119, 28.502], ["Al", 2.118, 15.815, 28.79], ["Al", 0.706, 20.517, 29.028], ["Al", 2.118, 3.861, 29.271], ["Al", 0.706, 8.511, 29.542], ["Al", 2.118, 13.185, 29.834], ["Al", 0.706, 17.883, 30.092], ["Al", 2.118, 1.239, 30.337], ["Al", 0.706, 5.901, 30.597], ["Al", 2.118, 10.567, 30.875], ["Al", 0.706, 15.251, 31.145], ["Al", 2.118, 19.934, 31.402]], "upper_crystal": {"fills_the_heights_above_A": 31.534, "vectors_A": [[2.8246, 0.0, 0.0], [0.0, 21.3256, 0.0], [-1.4123, 4.6767, 0.2646]], "atoms_A": [["Al", 0.706, 18.987, 25.317]]}}, "run_times": ["r²SCAN relaxation between two leads, in our DFT code (161 atoms): 125 s on 32 vCPUs (AMD EPYC 9755).", "r²SCAN transmission in our DFT code (223 atoms): 62 s on one H100.", "PBEsol transmission in our DFT code (223 atoms): 79 s on one H100.", "LAK transmission in our DFT code (223 atoms): 101 s on one H100."]}